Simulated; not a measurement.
{"formula": "Cs6AlSb3", "space_group": "P2_1/m", "property": "band gap", "method": {"name": "HSE06, without phonons or spin–orbit coupling, but for the values that name the coupling", "program": "dft", "known_error": "In our tests on 150 semiconductors to which it gave 1 to 4 eV, HSE06 missed the measured gap by 0.3 eV on average, and was up to about 1 eV too narrow in ionic ones."}, "notes": ["The change that spin–orbit coupling makes to the gap is from HSE06 made self-consistent with it.", "Coordinates of k are in the reciprocal axes of the conventional cell."], "values": {"band_gap_eV": 1.25, "gap_type": "indirect", "valence_top_at": "zone-boundary point k = (0.5, 0, 0)", "conduction_bottom_at": "Γ", "least_direct_gap_eV": 1.42, "least_direct_gap_at": "Γ", "band_gap_with_spin_orbit_eV": 1.21, "least_direct_gap_with_spin_orbit_eV": 1.36}, "structure": {"cell": {"a": 10.8, "b": 6.486, "c": 12.664, "beta": 101.09}, "sites": [["Cs", "2e", 0.0429, 0.25, 0.0776], ["Cs", "2e", 0.0516, 0.25, 0.4462], ["Cs", "2e", 0.37, 0.25, 0.9823], ["Cs", "2e", 0.3821, 0.25, 0.3262], ["Cs", "2e", 0.3998, 0.25, 0.6348], ["Cs", "2e", 0.7414, 0.25, 0.215], ["Al", "2e", 0.826, 0.25, 0.7209], ["Sb", "2e", 0.0728, 0.25, 0.7678], ["Sb", "2e", 0.6902, 0.25, 0.8762], ["Sb", "2e", 0.7125, 0.25, 0.5182]], "relaxed_in": "r²SCAN+rVV10", "starting_structure": "a measured one from the Crystallography Open Database"}, "ground_state": {"method": "r²SCAN+rVV10", "program": "dft", "energy_above_hull_meV_per_atom": 0, "band_gap_eV": 1.06, "band_gap_with_spin_orbit_eV": 1.02, "magnetic_order": "none"}, "notes_on_the_results": {"notes": ["At their nearest, the two edges' k-points lie 0.30 Å⁻¹ apart."]}, "run_times": {"this_property": ["HSE06 single point with band energies, 2 runs (20 atoms): 27 s (9 k-points, bands at 1 k-point) and 44 s (12 k-points, bands at 6 k-points) on 32 vCPUs (AMD EPYC).", "HSE06+SOC single point with band energies (20 atoms, 9 k-points, bands at 1 k-point): 9.5 min on 8 vCPUs (AMD EPYC).", "Together these used 1.9 vCPU-hours."]}}